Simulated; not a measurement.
{"formula": "Ba2Si", "space_group": "Pnma", "property": "band gap", "method": {"name": "HSE06, without phonons or spin–orbit coupling, but for the values that name the coupling", "program": "dft"}, "notes": ["The change that spin–orbit coupling makes to the gap is from HSE06 made self-consistent with it."], "values": {"band_gap_eV": 0.3, "gap_type": "direct", "valence_top_at": "Γ", "conduction_bottom_at": "Γ", "least_direct_gap_eV": 0.3, "band_gap_with_spin_orbit_eV": 0.31, "least_direct_gap_with_spin_orbit_eV": 0.31}, "structure": {"cell": {"a": 8.465, "b": 5.411, "c": 10.12}, "sites": [["Ba", "4c", 0.0189, 0.25, 0.1715], ["Ba", "4c", 0.1464, 0.25, 0.5835], ["Si", "4c", 0.2492, 0.25, 0.9003]], "relaxed_in": "r²SCAN", "starting_structure": "a calculated one from the Materials Project"}, "ground_state": {"method": "r²SCAN", "program": "dft", "energy_above_hull_meV_per_atom": 0, "band_gap_eV": 0.16, "magnetic_order": "none"}, "notes_on_the_results": {"on_the_method": {"known_error": "In our tests on 27 semiconductors to which it gave under 1 eV, HSE06 missed the measured gap by 0.2 eV on average."}}, "run_times": {"this_property": ["HSE06 single point with band energies, 2 runs (12 atoms, 32 k-points): 54 s (bands at 2 k-points) and 87 s (bands at 4 k-points) on 32 vCPUs (AMD EPYC).", "HSE06 single point with band energies, 3 runs (12 atoms, 12 k-points): from 51 s (bands at 3 k-points) to 83 s (bands at 5 k-points) on 16 vCPUs (AMD EPYC), summing to 3.4 min.", "r²SCAN+SOC single point with band energies (12 atoms, 45 k-points, with a search for the band edges): 2.3 min on 16 vCPUs (AMD EPYC).", "HSE06+SOC single point (12 atoms, 12 k-points): 13 min on 16 vCPUs (Intel Xeon).", "HSE06+SOC single point with band energies, 2 runs (12 atoms, 12 k-points, bands at 5 k-points): 14 to 25 min each on 16 vCPUs.", "Together these used 17 vCPU-hours."]}}